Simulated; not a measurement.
{"formula": "Pd5Sn3", "space_group": "Cmmm", "property": "Bader charges", "method": {"name": "r²SCAN, with Bader's analysis of the density", "program": "our DFT code", "known_error": "In our tests on over 100 crystals, our DFT code's and VASP's mean charges of an element differed by 0.01 e in the median, and by about 0.3 e at most, in perchlorates, where our DFT code's match a calculation with all the electrons."}, "notes": ["Sites are numbered by element in the order of the structure's list, and are given only where an element's atoms differ by 0.05 e or more.", "A Bader charge is not an oxidation state: in a salt it's usually smaller, and in an alloy it also counts how the atoms share the space.", "Our own script averages the atoms' charges, and gives any maximum of the density on a bond between two like atoms of a non-metal or metalloid to those atoms.", "Electrons between the atoms, as in an electride, count as an atom's unless the density has a maximum there.", "The values leave out spin–orbit coupling."], "caution": "The crystal's structure or ground state is in some doubt; see the notes after the results.", "structure": {"cell": {"a": 7.281, "b": 8.64, "c": 4.356}, "sites": [["Pd", "2a", 0, 0, 0], ["Pd", "4e", 0.25, 0.25, 0], ["Pd", "4h", 0.2964, 0, 0.5], ["Sn", "2b", 0.5, 0, 0], ["Sn", "4j", 0, 0.2024, 0.5]], "relaxed_in": "r²SCAN", "starting_structure": "a calculated one from the Alexandria database"}, "values": {"mean_charges_e": {"Pd": -0.41, "Sn": 0.69}, "charges_of_unlike_sites_e": {"Pd1": -0.31, "Pd2": -0.42, "Pd3": -0.46, "Sn1": 0.73, "Sn2": 0.67}, "mean_basin_volumes_Å3": {"Pd": 17.3, "Sn": 16.9}}, "ground_state": {"method": "r²SCAN", "program": "our DFT code", "energy_above_hull_meV_per_atom": 65, "magnetic_order": "none"}, "notes_on_the_results": {"notes": ["The remaining notes are on the crystal's structure and ground state.", "The crystal lies 65 meV per atom above another structure of this formula, one built by analogy with a form of Pd₅Pb₃, in space group C2/c."]}, "run_times": {"this_property": ["Our DFT code, r²SCAN single point with Bader charges (8 atoms, 686 k-points): 50 s on 4 vCPUs (Intel Xeon)."]}}